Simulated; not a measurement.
{"formula": "Pd15P2", "space_group": "R-3", "property": "relaxed structure and formation energy", "method": {"name": "r²SCAN", "program": "dft", "known_error": "On alloys and other crystals with few anions or none in our tests, it missed measured formation enthalpies by 0.05 eV per atom and volumes by 1.5% on average. Its competing phases and elements may have used one too. Put on one zero, their energies agreed within 0.13 meV per atom in nine of ten, but about one magnetic run in fifty ended in another state."}, "notes": ["A learned potential took the relaxation's first steps, and DFT finished it. No distortion of lower symmetry was looked for, except any that an order of spins or orbitals brings, so the crystal may be unstable against one.", "The hull is built from a list of measured and predicted phases of these elements, in the same method. Most of those were relaxed by a learned potential and then loosely by DFT, which in a few left the potential's cell as it was.", "In our tests the cohesive energies of 22 transition metals missed by 0.4 eV per atom on average, and a compound carries its elements' errors in proportion.", "The states at the Fermi level are averaged over about 0.1 eV.", "A label such as Pd1 counts that element's sites, in the structure's order.", "Our list of phases has no other structure of this formula, so none was compared."], "values": {"formation_energy_eV_per_atom": -0.27, "energy_above_hull_meV_per_atom": 3, "cohesive_energy_eV_per_atom": 4.29, "band_gap_eV": 0.0, "states_at_fermi_level_per_eV_per_atom": 0.35, "unenhanced_sommerfeld_coefficient_mJ_per_K2_per_mol_of_atoms": 0.81, "density_g_per_cm3": 10.83, "volume_Å3_per_atom": 14.95, "magnetic_order": "none", "dimensions_of_bonding": 3, "is_polar": false, "nearest_neighbours_Å": {"Pd–P": 2.25, "Pd–Pd": 2.67}, "neighbours": {"Pd1": "12 Pd (6 at 2.72 and 6 at 2.84 Å) [icosahedron]", "Pd2": "13 Pd at 2.67 to 3.23 Å", "Pd3": "1 P at 2.25 Å and 12 Pd at 2.67 to 3.08 Å", "Pd4": "1 P at 2.26 Å and 12 Pd at 2.67 to 3.23 Å [1 more P at 3.05 Å]", "P": "6 Pd (3 at 2.25 and 3 at 2.26 Å) [distorted PPd₆ trigonal prism]"}, "lowest_mixture_of_other_formulas": [{"formula": "Pd6P", "space_group": "P2_1/c", "share_of_atoms": 0.824, "formation_energy_eV_per_atom": -0.331, "structure_is_from": "the Materials Project"}, {"formula": "Pd", "share_of_atoms": 0.176}], "energy_above_that_mixture_meV_per_atom": 3}, "measured": ["Measured at an unlisted temperature: a = 7.107 Å and c = 17.087 Å (Acta Chemica Scandinavica A 31, 354, 1977; COD 1527081). The relaxed volume is 2.0% larger. In the measured cell, the relaxed fractional coordinates put every atom within 0.04 Å of its measured place.", "Measured: volume 14.65 Å³/atom (diffraction)."], "structure": {"cell": {"a": 7.161, "c": 17.172}, "sites": [["Pd", "3a", 0, 0, 0], ["Pd", "6c", 0, 0, 0.4208], ["Pd", "18f", 0.0219, 0.2583, 0.7043], ["Pd", "18f", 0.0524, 0.7882, 0.1308], ["P", "6c", 0, 0, 0.2154]], "relaxed_in": "r²SCAN", "before_relaxation": {"source": "a measured one from the Crystallography Open Database", "space_group": "R-3", "cell": {"a": 7.107, "c": 17.087}, "sites": [["Pd", "3a", 0, 0, 0], ["Pd", "6c", 0, 0, 0.4206], ["Pd", "18f", 0.0199, 0.2581, 0.7046], ["Pd", "18f", 0.049, 0.7828, 0.1301], ["P", "6c", 0, 0, 0.2145]]}}, "notes_on_the_results": {"notes": ["The formation energy is relative to fcc Pd (ferromagnetic in r²SCAN, unlike the real metal; the moments lower it by about 10 meV per atom) and black P (measured enthalpies start from red P or else from white P, which lies higher).", "The relaxed crystal is itself among the listed phases, one from the Materials Project, and the Materials Project or the COD lists a sample in its space group.", "No lower state came from starting with parallel or opposed spins."]}, "run_times": {"relaxation_and_ground_state": ["r²SCAN single point, 3 runs (17 atoms): from 7 s (5×5×5 k-mesh, light settings) to 10 s (50 k-points, spin-polarised) on 4 vCPUs (AMD EPYC), summing to 25 s.", "r²SCAN single point, 9 runs: from 9 s (17 atoms, 5×5×5 k-mesh, spin-polarised, light settings) to 25 s (34 atoms, 64 k-points, spin-polarised, light settings) on 16 vCPUs (AMD EPYC), summing to 2.1 min.", "r²SCAN relaxation (17 atoms, 162 k-points, 5 steps): 10 s on 16 vCPUs (AMD EPYC).", "r²SCAN single point with band energies (17 atoms, 6×6×6 k-mesh, bands at 172 k-points): 16 s on 16 vCPUs (AMD EPYC).", "Together these used 42 vCPU-minutes."]}}